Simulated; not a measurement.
{"property": "hyperfine couplings of a paramagnetic defect, as ESR and ENDOR would see them", "host": "germanium", "formula": "Ge", "defect": "C on a site of Ge next to S on a site of Ge", "symbol": "C_Ge–S_Ge", "charge": 1, "spin_S": "1/2", "method": "Every coupling is calculated by DFT, and not measured, in the plane-wave PAW program VASP 6.6.1 (a patched build), with the tensors as in Szász, Hornos, Marsman and Gali (Phys. Rev. B 88, 075202). Each is under its method's name: the screened hybrid HSE06; DD-PBE0, an unscreened hybrid with a share of 1/ε∞ = 0.065 of exact exchange (with ε∞ from HSE06 in our DFT code); the meta-GGA r²SCAN; or the GGA PBEsol. With less exact exchange a trapped carrier tends to spread further. The cell has 216 sites, on the measured lattice (at 298 K, doi:10.1107/S0021889875010965), with one mean-value k-point, a cutoff of 400 eV and the PAW files C, Ge_GW and S_GW. The starting structure and the spin came from an earlier search over sites, shapes and spins, in r²SCAN and HSE06 in our DFT code. HSE06 relaxed it at that spin, aiming at forces under 0.05 eV/Å. Each method was then made self-consistent at that one structure and spin, from HSE06's orbitals. To show the one k-point's error, which is probably smaller in the hybrids, PBEsol was also run on a 2×2×2 Monkhorst–Pack mesh. The contact term includes VASP's perturbative term for the core's polarisation at C, which VASP finds with a GGA's potential in every method. It leaves out the frozen core's polarisation at Ge and S. No quadrupole coupling is given for Ge, as the field gradient there depends too much on the PAW file or on spin–orbit coupling. The calculation is scalar-relativistic, with no spin–orbit coupling, and so has no g shift and no orbital term. It has no vibrations either. Nuclear spins, moments and abundances are from EasySpin's table, after Stone (IAEA INDC(NDS)-0658 and 0650).", "lab_check": "For nuclei other than transition-metal guests' own, the method passed its check against 73 measured couplings of 45 centres: HSE06's median error in a coupling's size was 7%, with 65 within 30%. DD-PBE0's was 7%, r²SCAN's 10% and PBEsol's 19%. HSE06's median error in 16 measured quadrupole couplings' sizes was 8%, and 58 of 71 centres had the point group of their source's model. Signs weren't checked, and many of the measured values were read from abstracts or from others' tables. Another 8 measured centres have no finished calculation.", "known_error": "In tests in HSE06 on a few centres, the largest coupling of the atom with the most spin changed by up to 7% in a cell twice as large (5 centres, in SiC, AlN, Si₃N₄ and HfO₂), by up to 3% with a higher cutoff and finer grids (9 centres), and by under 1% when relaxed further (10). In the first two of those tests, weaker couplings changed by up to 11% and 6%. All of those were at the Γ point. For five more centres in smaller cells of InGaZnO₄, In₂O₃ and ZnO, three of them at a mean-value point, the higher cutoff and finer grids changed none by over 4%. In narrower gaps the spin reaches further, and the errors are larger: for Se⁺ in Si, in PBEsol, 512 sites on a mesh changed the nearest Si's coupling by about 20%, and a weaker one by over a factor of two. Each PAW file was tested on a few small radicals or free ions, against all-electron X2C in PySCF in the same functional, with the coupling's operator by our own code. Each isotope below has VASP's error in a for the worst test with s-like spin, and for the worst with pure p or d spin, whose a comes from polarisation alone, where there was such a test. Those errors are percentages of the all-electron HSE06 value, and a positive one lies on the side away from zero. With p or d spin, much of r²SCAN's and PBEsol's difference from HSE06 in a is this error in the core's treatment, so b and the atoms' spins compare the functionals more fairly. The field gradients weren't tested in that way. Quadrupole couplings of B, Zn, Ga, Ge and In may be somewhat off. Searching 61 defects again, with three times the random moves, found a lower state at 7 of their 183 stable charges (4%).", "definitions": "Couplings are for H = S·A·I, with the state's whole spin S, and include the sign of the isotope's magnetic moment. The isotropic part a is the contact term. The axial part b is half of the dipolar principal value of largest size, so an axial tensor has a + 2b along its axis and a − b across it. At g = 2, 28.0 MHz splits a line by 1 mT. Vzz is the electric field gradient's principal value of largest size, and η is |Vxx − Vyy|/|Vzz|. In the methods other than HSE06, b and Vzz are from the principal values whose axes lie nearest to HSE06's. An atom's spin is the net spin, in electrons, of all the space that is nearer to it than to any other atom, so a vacancy's is shared among its neighbours. The parts by angular momentum are those within its PAW sphere, which misses much of a diffuse orbital and can take in some of a neighbour's. Places are in Å from the defect's middle. They and the axes are in the Cartesian frame of the primitive cell below. A small v is a vacancy.", "structure_in_HSE06": {"in_words": "One C lies 0.63 Å from a 4-fold site of Ge, with 3 Ge at 1.99 to 2.00 Å. One S lies on a 4-fold site of Ge, with 3 Ge at 2.40 Å. Those two atoms are 3.29 Å apart.", "atoms_as_element_x_y_z_spin": ["C 0.95 -0.95 0.95 0.68", "S -0.95 0.95 -0.95 0.02", "Ge 1.89 0.53 1.89 -0.01", "Ge 1.89 -1.90 -0.53 -0.01", "Ge -0.54 -1.89 1.89 -0.01", "Ge -2.30 -0.51 -2.29 0.00", "Ge -2.30 2.29 0.51 0.00", "Ge 0.51 2.30 -2.30 0.00"]}, "spin_on_all_atoms_by_element": {"HSE06": {"C": 0.68, "Ge": 0.3, "S": 0.02}, "DD-PBE0": {"C": 0.53, "Ge": 0.45, "S": 0.02}, "r²SCAN": {"C": 0.66, "Ge": 0.32, "S": 0.02}, "PBEsol": {"C": 0.36, "Ge": 0.63, "S": 0.02}, "PBEsol on the mesh": {"C": 0.41, "Ge": 0.57, "S": 0.02}}, "isotopes": {"¹³C": {"I": "1/2", "γ/2π_MHz/T": 10.708, "natural_abundance_percent": 1.07, "tests_on_radicals": {"with s-like spin": {"all_electron_a_in_HSE06_MHz": 288, "VASP's_error_percent": {"HSE06": 1, "r²SCAN": 9, "PBEsol": 5}}, "with pure p spin": {"all_electron_a_in_HSE06_MHz": 83.2, "VASP's_error_percent": {"HSE06": 5, "r²SCAN": 40, "PBEsol": 19}}, "VASP's_error_in_b_in_HSE06_percent": 3}}, "³³S": {"I": "3/2", "γ/2π_MHz/T": 3.272, "Q_barn": -0.0678, "natural_abundance_percent": 0.76, "tests_on_radicals": {"with s-like spin": {"all_electron_a_in_HSE06_MHz": 230, "VASP's_error_percent": {"HSE06": 1, "r²SCAN": -3, "PBEsol": 3}}, "with pure p spin": {"all_electron_a_in_HSE06_MHz": 34.3, "VASP's_error_percent": {"HSE06": -1, "r²SCAN": -18, "PBEsol": 18}}, "VASP's_error_in_b_in_HSE06_percent": 0}}, "⁷³Ge": {"I": "9/2", "γ/2π_MHz/T": -1.49, "Q_barn": -0.19, "natural_abundance_percent": 7.73, "tests_on_radicals": {"with s-like spin": {"all_electron_a_in_HSE06_MHz": -209, "VASP's_error_percent": {"HSE06": 1, "r²SCAN": -2, "PBEsol": 1}}, "with pure p spin": {"all_electron_a_in_HSE06_MHz": -60.2, "VASP's_error_percent": {"HSE06": -3, "r²SCAN": -14, "PBEsol": 0}}, "VASP's_error_in_b_in_HSE06_percent": 1}}}, "about_the_shells": "No symmetry was imposed on the runs. The approximate point group has those of the crystal's operations that keep the nearby atoms within 0.07 Å (0.2 Å in a flexible network, if its bonds match), and the main spins and their couplings within 15%, in HSE06 or on a mesh if one was run. Spins and tensors are averaged over it, since the supercell and its k-point often have less symmetry than the defect. Where they split like nuclei by more than that, the group found is too low. A shell is the nuclei of one element that lie about as far from the defect's middle and whose principal values match within about 5% of the largest, by symmetry or by chance. Its values are their mean, and its place, neighbours and axis are those of one of them. Only the defect's own atoms, those with the most spin and the most strongly coupled are given, and none that lies nearly as close to the defect's image in the next cell. The values are for one frozen structure, whose spin can be gathered on fewer atoms than ESR finds. A real centre that hops or tunnels between like distortions shows their average, and one on another of the host's sites may differ.", "approximate_point_group": "C3v", "shells": [{"nucleus": "¹³C", "count": 1, "role": "the defect's own and the one with the most spin in HSE06", "place_Å": "0.95 -0.95 0.95", "neighbours": "3 Ge at 1.99 to 2.00 Å", "spin_on_each_atom": {"HSE06": 0.678, "DD-PBE0": 0.53, "r²SCAN": 0.66, "PBEsol": 0.359, "PBEsol on the mesh": 0.411}, "spin_in_its_sphere_in_HSE06": {"s": 0.026, "p": 0.338}, "isotropic_a_MHz": {"HSE06": 106, "DD-PBE0": 68.7, "r²SCAN": 165, "PBEsol": 45.5, "PBEsol on the mesh": 51.5}, "core's_part_of_a_in_HSE06_MHz": -71.3, "axial_b_MHz": {"HSE06": 58.5, "DD-PBE0": 46.8, "r²SCAN": 59.0, "PBEsol": 30.8, "PBEsol on the mesh": 35.2}, "principal_values_in_HSE06_MHz": [223, 47.8, 47.8], "axis_of_b_in_HSE06": "0.58 -0.58 0.58"}, {"nucleus": "³³S", "count": 1, "role": "the defect's own", "place_Å": "-0.95 0.95 -0.95", "from_the_nearest_atom_with_the_most_spin_Å": 3.29, "neighbours": "3 Ge at 2.40 Å", "spin_on_each_atom": {"HSE06": 0.02, "DD-PBE0": 0.018, "r²SCAN": 0.02, "PBEsol": 0.015, "PBEsol on the mesh": 0.018}, "spin_in_its_sphere_in_HSE06": {"s": 0.005, "p": 0.009}, "isotropic_a_MHz": {"HSE06": 24.6, "DD-PBE0": 27.0, "r²SCAN": 28.6, "PBEsol": 28.8, "PBEsol on the mesh": 26.6}, "axial_b_MHz": {"HSE06": 1.42, "DD-PBE0": 0.91, "r²SCAN": 1.36, "PBEsol": 0.44, "PBEsol on the mesh": 1.0}, "principal_values_in_HSE06_MHz": [27.4, 23.2, 23.2], "axis_of_b_in_HSE06": "0.58 -0.58 0.58", "quadrupole_coupling_eQVzz/h_MHz": {"HSE06": 24.9, "DD-PBE0": 24.3, "r²SCAN": 24.1, "PBEsol": 23.6, "PBEsol on the mesh": 23.2}, "η_in_HSE06": 0.0}, {"nucleus": "⁷³Ge", "count": 3, "place_Å": "3.43 -3.43 0.63", "from_the_nearest_atom_with_the_most_spin_Å": 3.52, "neighbours": "4 Ge at 2.44 to 2.46 Å", "spin_on_each_atom": {"HSE06": 0.037, "DD-PBE0": 0.036, "r²SCAN": 0.037, "PBEsol": 0.031, "PBEsol on the mesh": 0.031}, "spin_in_its_sphere_in_HSE06": {"s": 0.004, "p": 0.021, "d": 0.001}, "isotropic_a_MHz": {"HSE06": -13.7, "DD-PBE0": -11.1, "r²SCAN": -14.0, "PBEsol": -9.35, "PBEsol on the mesh": -10.8}, "axial_b_MHz": {"HSE06": -2.37, "DD-PBE0": -2.3, "r²SCAN": -2.37, "PBEsol": -1.87, "PBEsol on the mesh": -1.89}, "principal_values_in_HSE06_MHz": [-18.4, -11.4, -11.1], "axis_of_b_in_HSE06": "0.60 -0.60 0.53"}, {"nucleus": "⁷³Ge", "count": 3, "place_Å": "-0.54 -1.89 1.89", "from_the_nearest_atom_with_the_most_spin_Å": 2.0, "neighbours": "1 C at 2.00 Å and 3 Ge at 2.46 to 2.50 Å", "spin_on_each_atom": {"HSE06": -0.012, "DD-PBE0": -0.002, "r²SCAN": -0.016, "PBEsol": 0.004, "PBEsol on the mesh": 0.003}, "spin_in_its_sphere_in_HSE06": {"s": -0.004, "p": -0.021, "d": 0.011}, "isotropic_a_MHz": {"HSE06": 12.5, "DD-PBE0": 7.78, "r²SCAN": 8.74, "PBEsol": 5.15, "PBEsol on the mesh": 4.57}, "axial_b_MHz": {"HSE06": -0.54, "DD-PBE0": -0.27, "r²SCAN": -0.66, "PBEsol": -0.07, "PBEsol on the mesh": -0.11}, "principal_values_in_HSE06_MHz": [13.2, 12.9, 11.4], "axis_of_b_in_HSE06": "0.00 0.71 0.71"}, {"nucleus": "⁷³Ge", "count": 3, "place_Å": "4.82 0.82 4.83", "from_the_nearest_atom_with_the_most_spin_Å": 5.76, "neighbours": "4 Ge at 2.45 Å", "spin_on_each_atom": {"HSE06": 0.015, "DD-PBE0": 0.015, "r²SCAN": 0.015, "PBEsol": 0.013, "PBEsol on the mesh": 0.013}, "spin_in_its_sphere_in_HSE06": {"s": 0.001, "p": 0.008}, "isotropic_a_MHz": {"HSE06": -3.59, "DD-PBE0": -3.49, "r²SCAN": -4.09, "PBEsol": -3.78, "PBEsol on the mesh": -4.05}, "axial_b_MHz": {"HSE06": -0.9, "DD-PBE0": -0.88, "r²SCAN": -0.92, "PBEsol": -0.73, "PBEsol on the mesh": -0.78}, "principal_values_in_HSE06_MHz": [-5.39, -2.81, -2.58], "axis_of_b_in_HSE06": "0.62 0.48 0.62"}, {"nucleus": "⁷³Ge", "count": 6, "place_Å": "3.33 -0.60 -2.12", "from_the_nearest_atom_with_the_most_spin_Å": 3.9, "neighbours": "4 Ge at 2.44 to 2.50 Å", "spin_on_each_atom": {"HSE06": 0.008, "DD-PBE0": 0.009, "r²SCAN": 0.009, "PBEsol": 0.009, "PBEsol on the mesh": 0.009}, "spin_in_its_sphere_in_HSE06": {"s": 0.001, "p": 0.004}, "isotropic_a_MHz": {"HSE06": -4.41, "DD-PBE0": -4.29, "r²SCAN": -4.83, "PBEsol": -3.9, "PBEsol on the mesh": -5.21}, "axial_b_MHz": {"HSE06": -0.46, "DD-PBE0": -0.48, "r²SCAN": -0.49, "PBEsol": -0.42, "PBEsol on the mesh": -0.43}, "principal_values_in_HSE06_MHz": [-5.33, -4.01, -3.88], "axis_of_b_in_HSE06": "0.66 0.59 -0.46"}, {"nucleus": "⁷³Ge", "count": 3, "place_Å": "6.27 -3.43 3.43", "from_the_nearest_atom_with_the_most_spin_Å": 6.37, "neighbours": "4 Ge at 2.44 to 2.45 Å", "spin_on_each_atom": {"HSE06": 0.005, "DD-PBE0": 0.007, "r²SCAN": 0.006, "PBEsol": 0.009, "PBEsol on the mesh": 0.008}, "spin_in_its_sphere_in_HSE06": {"p": 0.003}, "isotropic_a_MHz": {"HSE06": -1.64, "DD-PBE0": -1.3, "r²SCAN": -1.78, "PBEsol": -1.04, "PBEsol on the mesh": -1.37}, "axial_b_MHz": {"HSE06": -0.35, "DD-PBE0": -0.52, "r²SCAN": -0.38, "PBEsol": -0.58, "PBEsol on the mesh": -0.53}, "principal_values_in_HSE06_MHz": [-2.33, -1.29, -1.28], "axis_of_b_in_HSE06": "0.59 -0.57 0.57"}, {"nucleus": "⁷³Ge", "count": 3, "place_Å": "6.24 -6.24 0.59", "from_the_nearest_atom_with_the_most_spin_Å": 7.49, "neighbours": "4 Ge at 2.45 Å", "spin_on_each_atom": {"HSE06": 0.006, "DD-PBE0": 0.007, "r²SCAN": 0.006, "PBEsol": 0.008, "PBEsol on the mesh": 0.007}, "spin_in_its_sphere_in_HSE06": {"p": 0.003}, "isotropic_a_MHz": {"HSE06": -1.4, "DD-PBE0": -1.22, "r²SCAN": -1.74, "PBEsol": -1.28, "PBEsol on the mesh": -1.22}, "axial_b_MHz": {"HSE06": -0.36, "DD-PBE0": -0.44, "r²SCAN": -0.4, "PBEsol": -0.47, "PBEsol on the mesh": -0.43}, "principal_values_in_HSE06_MHz": [-2.11, -1.08, -0.99], "axis_of_b_in_HSE06": "0.61 -0.61 0.49"}], "agreement_between_methods": {"about": "Each is against HSE06. The overlap is 1 − Σ|s − s′|/Σ(|s| + |s′|) over all atoms, and is 1 where their spins are the same. The counts and the mean are over the shells above that have a principal value of 5 MHz or more in HSE06, and the mean is of the changes' sizes, in the principal value whose axis lies nearest to that of HSE06's largest.", "DD-PBE0": {"overlap_of_the_atoms'_spins": 0.85, "shells_with_the_same_sign_of_a": "6 of 6", "same_strongest_shell": true, "mean_change_in_the_largest_principal_value_percent": 15}, "r²SCAN": {"overlap_of_the_atoms'_spins": 0.97, "shells_with_the_same_sign_of_a": "6 of 6", "same_strongest_shell": true, "mean_change_in_the_largest_principal_value_percent": 15}, "PBEsol": {"overlap_of_the_atoms'_spins": 0.66, "shells_with_the_same_sign_of_a": "6 of 6", "same_strongest_shell": true, "mean_change_in_the_largest_principal_value_percent": 28}}, "host_crystal": {"space_group": "Fd-3m", "primitive_cell_Å": ["0.0000 2.8289 -2.8289", "-2.8285 -2.8288 0.0000", "0.0000 2.8289 2.8289"], "supercell_matrix": [[3, 6, 3], [3, 0, 3], [3, 0, -3]], "nearest_image_Å": 17}, "run_times": ["a rough start in PBEsol or PBEsol+U, an HSE06 relaxation, and the couplings in HSE06 and then in the three other methods, and in PBEsol on a mesh, in VASP (216 atoms): 14,023 s on 32 vCPUs (AMD EPYC)."]}